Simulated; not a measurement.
{"formula": "Pt2AuIn", "space_group": "Pmmm", "property": "orbital make-up of the electronic states", "method": {"name": "r²SCAN, with Löwdin's projections of the states", "program": "our DFT code", "known_error": "In our tests on 61 crystals, our DFT code and VASP agreed within 0.05 eV on a centre and 1 point on a share nine times in ten, but another choice of orbitals often changes a share by 10 to 60% of itself, and typically moves a centre by 0.1 eV, or by 0.3 for an early metal's d and 0.7 for a metal's p."}, "notes": ["Our DFT code projects the states on free atoms' orbitals, made orthogonal by Löwdin's method, and our own script averages over energy, so counts and shares are approximate.", "A shell's centre is the mean energy of the middle 80% of its filled states, over all its element's atoms, and its marks are the means around their 10% and 90% points. Its count includes its share of the bonds, so a formally empty shell has one too.", "Energies are from the Fermi level, and states are counted down to −12 eV, or −17 for In 5s and In 5p. A shell may have gaps between its marks, so its centre is a mean and needn't be a level. Weight in a distant band can pull a mark far out, and the centre too.", "Densities of states are of both spins, and are converged to about 5%, except beside narrow peaks and in dips. Those at the Fermi level are averaged over about 0.1 eV, so beside a steep edge they take in its tail.", "The rest of the states lies in shells that aren't named, such as most elements' outer s, or in no orbital, as between the atoms. Most metals' empty p shells aren't projected on, so their neighbours' counts and shares take in part of that weight.", "These states are calculated without spin–orbit coupling, which would split Au 5d, In 5p and Pt 5d."], "values": {"filled_shells": {"Pt 5d": {"electrons_per_atom": 9.1, "centre_eV": -3.06, "lower_mark_eV": -5.6, "upper_mark_eV": -1.3}, "Au 5d": {"electrons_per_atom": 9.7, "centre_eV": -4.4, "lower_mark_eV": -6.1, "upper_mark_eV": -1.7}, "In 5s": {"electrons_per_atom": 1.0, "centre_eV": -7.13, "lower_mark_eV": -9.7, "upper_mark_eV": -2.5}, "In 5p": {"electrons_per_atom": 2.2, "centre_eV": -4.73, "lower_mark_eV": -8.1, "upper_mark_eV": -1.2}}, "states_at_the_fermi_level_per_eV_per_atom": 0.24, "mean_states_per_eV_per_atom_in_ranges_from_the_fermi_level": {"−1.5 to 0 eV": 0.71, "−0.3 to 0 eV": 0.28, "0 to 0.3 eV": 0.24, "0 to 1.5 eV": 0.31}, "shares_at_the_fermi_level_percent": {"Pt 5d": 41, "In 5p": 20, "Au 5d": 11, "In 5s": 4, "the rest": 24}, "states_at_the_fermi_level_per_eV_per_atom_of_its_element": {"Pt 5d": 0.2, "Au 5d": 0.1, "In 5s": 0.04, "In 5p": 0.19}}, "structure": {"cell": {"a": 3.001, "b": 3.823, "c": 5.877}, "sites": [["Pt", "2q", 0, 0, 0.2529], ["Au", "1f", 0.5, 0.5, 0], ["In", "1h", 0.5, 0.5, 0.5]], "relaxed_in": "r²SCAN", "starting_structure": "a calculated one from the Alexandria database"}, "ground_state": {"method": "r²SCAN", "program": "our DFT code", "energy_above_hull_meV_per_atom": 78, "magnetic_order": "none"}, "notes_on_the_results": {"notes": ["Within 1.5 eV of the Fermi level the density of states, per eV and atom and averaged over about 0.1 eV, is highest (1.55) at −1.40 eV. Within 1.5 eV of the Fermi level it is lowest (0.24) at the Fermi level.", "The remaining notes are on the crystal's structure and ground state.", "Another structure of this formula, one built by analogy with a form of Pt₂CuIn, in space group P4/mmm, lies 67 meV per atom below the crystal."]}, "run_times": {"this_property": ["Our DFT code, r²SCAN single point with density of states (4 atoms, 648 k-points, 4,114-point k-mesh for the density of states): 71 s on 4 vCPUs (Intel Xeon)."]}}